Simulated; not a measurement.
{"formula": "MgInVO4", "space_group": "P4_1", "property": "effective masses", "method": {"name": "r²SCAN+U without spin–orbit coupling or phonons, as the bare bands' conductivity masses, averaged over each edge's carriers at 300 K", "program": "The DFT code and BoltzTraP2 26.3.1"}, "notes": ["A carrier's mass is the harmonic mean over directions.", "The distance to the next band is the least at one k-point, among the states within 0.1 eV of the edge.", "A density-of-states mass is that of one band with both spins which would hold as many carriers.", "Spin–orbit coupling on its heavy atoms can change the masses markedly.", "The moments are held in their order, which a real crystal may have lost at 300 K. Another order, even of nearly the same energy, can halve or double a heavy mass.", "These masses can depend strongly on the U, and with the same U two codes differed by a quarter in one of our tests. Real carriers in such a crystal may hop as small polarons, which are left out.", "Coordinates of k are in the reciprocal axes of the conventional cell.", "The remaining notes are on the crystal's structure and ground state.", "In our tests on oxides, the gap in r²SCAN with a U missed measured ones by 0.5 eV on average, and was about as often too wide as too narrow.", "r²SCAN+U can choose the wrong magnetic order, or give one to a crystal that really has none.", "With a U, an order of the d orbitals can distort a crystal far more than it really does."], "caution": "Some of these results are doubtful; see the notes after them.", "values": {"electron_mass_mₑ": 28, "electron_masses_by_direction_mₑ": {"in the ab plane": 42, "along c": 17}, "electron_density_of_states_mass_mₑ": 17, "effective_density_of_conduction_states_at_300_K_per_cm3": 1.7e+21, "conduction_bottom_at": "near k = (0.5, 0, 0.39)", "distance_to_the_next_conduction_band_of_its_spin_eV": 0.0, "distance_to_the_conduction_bottom_of_the_other_spin_eV": 0.33, "hole_mass_mₑ": 7.9, "hole_masses_by_direction_mₑ": {"in the ab plane": 7.2, "along c": 9.6}, "hole_density_of_states_mass_mₑ": 5.9, "effective_density_of_valence_states_at_300_K_per_cm3": 3.6e+20, "valence_top_at": "near k = (0.5, 0.5, 0.18)", "distance_to_the_next_valence_band_of_its_spin_eV": 0.0, "distance_to_the_valence_top_of_the_other_spin_eV": 1.98}, "structure": {"cell": {"a": 6.179, "c": 8.61}, "sites": [["Mg", "4a", 0.2487, 0.2499, 0], ["In", "4a", 0.0009, 0.7399, 0.1243], ["V", "4a", 0.2633, 0.5005, 0.376], ["O", "4a", 0.0239, 0.2597, 0.3744], ["O", "4a", 0.0282, 0.7338, 0.3764], ["O", "4a", 0.2571, 0.495, 0.609], ["O", "4a", 0.269, 0.5091, 0.1405]], "relaxed_in": "r²SCAN+U (U = 1 eV on V)", "starting_structure": "a calculated one from the Open Quantum Materials Database"}, "ground_state": {"method": "r²SCAN+U", "program": "dft", "energy_above_hull_meV_per_atom": 47, "magnetic_order": "ferromagnetic", "kind_of_order_is_decided_in_this_method": false}, "notes_on_the_results": {"notes": ["HSE06 puts the conduction bottom at Γ, so the electrons' masses may differ from these.", "HSE06 puts the valence top near k = (0.5, 0.5, 0.28), so the holes' masses may differ from these.", "The gap of these bands, 1.57 eV, is well under HSE06's, 2.95, but HSE06 can overstate the gaps of such compounds, so either may be the nearer.", "The remaining notes are on the crystal's structure and ground state.", "The crystal's structure is within 0.1 Å of space group P4_122.", "The crystal's relaxation began in space group P4_122 with 28 atoms in the primitive cell, and didn't keep that symmetry.", "The magnetic order is undecided, since the lowest states are too close to rank with confidence.", "The gap depends on the order: in r²SCAN+U and on the same k-points, another state, with opposed spins and no net moment, has a gap that is 0.11 eV wider."], "on_the_method": {"known_error": "We have no test on magnets or on bands as narrow as its electrons' and holes', whose masses depend strongly on the functional and the U, and whose real carriers often hop as small polarons."}}, "run_times": {"this_property": ["r²SCAN+U single point with band energies, 6 runs (28 atoms, 108 k-points, spin-polarised): from 22 s (bands at 2 k-points) to 5.0 min (bands at 320 k-points) on 16 vCPUs (Intel Xeon), summing to 14 min.", "BoltzTraP2, band interpolation and Boltzmann transport (28 atoms, 14 bands, 182 irreducible k-points): 6 s on 4 vCPUs (AMD EPYC).", "Together these used 3.6 vCPU-hours."]}}